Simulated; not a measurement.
{"formula": "Y3Ag2Zn2", "space_group": "C2/m", "property": "relaxed structure and formation energy", "method": {"name": "r²SCAN", "program": "dft", "known_error": "On alloys and other crystals with few anions or none in our tests, it missed measured formation enthalpies by 0.05 eV per atom and volumes by 1.5% on average. Its competing phases and elements may have used any of our builds. Put on one zero, their energies agreed within 0.13 meV per atom in nine of ten, but about one magnetic run in fifty ended in another state."}, "notes": ["A learned potential took the relaxation's first steps, and DFT finished it. No distortion of lower symmetry was looked for, except any that an order of spins or orbitals brings, so the crystal may be unstable against one.", "The hull is built from a list of measured and predicted phases of these elements, in the same method. Most of those were relaxed by a learned potential and then loosely by DFT, which in a few left the potential's cell as it was.", "In our tests the cohesive energies of 22 transition metals missed by 0.4 eV per atom on average, and a compound carries its elements' errors in proportion.", "The states at the Fermi level are averaged over about 0.1 eV.", "A label such as Y1 counts that element's sites, in the structure's order.", "The formation energy is relative to hcp Y (ferromagnetic in r²SCAN, unlike the real metal; the moments lower that metal by about 40 meV per Y atom), fcc Ag and hcp Zn.", "Our list of phases has no other structure of this formula, so none was compared."], "structure": {"cell": {"a": 10.311, "b": 4.767, "c": 6.521, "beta": 103.38}, "sites": [["Y", "2a", 0, 0, 0], ["Y", "4i", 0.3501, 0, 0.27], ["Ag", "4i", 0.3434, 0, 0.7557], ["Zn", "4i", 0.1055, 0, 0.4481]], "relaxed_in": "r²SCAN", "before_relaxation": {"source": "a calculated one from the Alexandria database", "space_group": "C2/m", "cell": {"a": 10.392, "b": 4.813, "c": 6.538, "beta": 103.45}, "sites": [["Y", "2a", 0, 0, 0], ["Y", "4i", 0.3494, 0, 0.2671], ["Ag", "4i", 0.3448, 0, 0.7587], ["Zn", "4i", 0.1074, 0, 0.4503]]}}, "values": {"formation_energy_eV_per_atom": -0.297, "energy_above_hull_meV_per_atom": 81, "cohesive_energy_eV_per_atom": 3.3, "band_gap_eV": 0.0, "states_at_fermi_level_per_eV_per_atom": 0.56, "unenhanced_sommerfeld_coefficient_mJ_per_K2_per_mol_of_atoms": 1.32, "density_g_per_cm3": 6.53, "volume_Å3_per_atom": 22.27, "magnetic_order": "none", "dimensions_of_bonding": 3, "is_polar": false, "nearest_neighbours_Å": {"Zn–Zn": 2.42, "Ag–Zn": 2.79, "Y–Zn": 2.87}, "neighbours": {"Y1": "2 Zn at 2.87 Å, 4 Ag at 3.10 Å and 6 Y (4 at 3.53 and 2 at 3.63 Å)", "Y2": "5 Zn (2 at 2.98, 1 at 3.01 and 2 at 3.54 Å), 5 Ag at 3.09 to 3.34 Å and 4 Y (2 at 3.53, 1 at 3.63 and 1 at 3.78 Å)", "Ag": "3 Zn (1 at 2.79 and 2 at 2.84 Å) and 7 Y at 3.09 to 3.34 Å", "Zn": "1 Zn at 2.42 Å, 3 Ag (1 at 2.79 and 2 at 2.84 Å) and 6 Y (4 at 2.87 to 3.01 and 2 at 3.54 Å)"}, "shortest_distances_of_other_pairs_Å": {"Ag–Ag": 3.98}, "lowest_mixture_of_other_formulas": [{"formula": "YAg", "space_group": "Pm-3m", "share_of_atoms": 0.571, "formation_energy_eV_per_atom": -0.323, "structure_is_from": "the Materials Project"}, {"formula": "YZn2", "space_group": "Imma", "share_of_atoms": 0.429, "formation_energy_eV_per_atom": -0.453, "structure_is_by_analogy": true}], "energy_above_that_mixture_meV_per_atom": 81}, "notes_on_the_results": {"notes": ["No lower state came from starting with parallel or opposed spins."]}, "run_times": {"relaxation_and_ground_state": ["The learned potential PET-MAD, first guess at the structure, which DFT may not use (7 atoms): 10 s on 4 vCPUs (AMD EPYC).", "r²SCAN single point, 8 runs (7 atoms): from 13 s (240 k-points, light settings) to 56 s (240 k-points, spin-polarised, light settings) on 4 vCPUs (Intel Xeon), summing to 3.6 min.", "r²SCAN single point, 5 runs: from 6 s (7 atoms, 576 k-points) to 35 s (14 atoms, 120 k-points, spin-polarised, light settings) on 16 vCPUs, summing to 1.8 min.", "r²SCAN relaxation (7 atoms, 288 k-points, 6 steps): 14 s on 16 vCPUs (Intel Xeon).", "r²SCAN single point with band energies (7 atoms, 288 k-points, bands at 424 k-points): 32 s on 16 vCPUs (Intel Xeon).", "Together these used 56 vCPU-minutes."]}}